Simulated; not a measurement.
{"what": "The passage of one Cu atom through monolayer 1H-MoS₂ with no defect, at 6% biaxial tension.", "series": ["Metals through monolayer 1H-MoS₂ with no defect, at 6% biaxial tension (the metal changes)", "Cu through monolayer 1H-MoS₂ with no defect, under biaxial tension (the strain changes)"], "method": "Plane-wave PAW DFT in our DFT code, with a smooth cutoff about 450 eV, Gaussian smearing of 0.01 eV, a dipole correction and a search for lower electronic states at each minimum and top. Structures, and every value that names no other method, are from r²SCAN+rVV10 on Γ alone, at its own lattice constant. The values of HSE06+rVV10, rev-vdW-DF2, RPBE are single points at those structures, and not their own minima or saddles. HSE06's rVV10 has our DFT code's own fitted damping. RPBE has no dispersion. Each value under energies includes the change that r²SCAN+rVV10 gave on a Γ-centred 3×3 k-mesh. The periodic cell is neutral, with one guest, and the sheet free-standing, with no substrate, metal film or field. Energies are static, with no zero-point or thermal terms, and with collinear spin and no spin–orbit coupling.", "search": "The learned potential PET-MAD-S 1.6 proposed the structures: it dropped the atom on up to ten spots of each face (or of one, where they're alike) and put it at 16 random places in the sheet, all within 2.5 Å of the cell's middle, and relaxed 5 ways through, of which 2 had their minima relaxed in DFT. The minima and tops given here were then relaxed in r²SCAN+rVV10, with every atom free and the cell fixed, the tops by a climbing elastic band. The atom was also dropped on any of the usual sites that those lacked in r²SCAN+rVV10 itself. The path is the lowest over all those hops, which may be joined through copies by symmetry. Hops that looked far lower than the highest weren't climbed. No path was tried on which the atom stays behind in place of one of the sheet's, so a lower route may exist.", "lab_check": "The barriers are unchecked, as we found no measured one for a metal's passage through a known opening. Against related measurements, mostly on supported sheets or bulk crystals, r²SCAN+rVV10 missed two of our marks. Taking a top under the free atom's energy plus 0.3 eV as passable, it gave 4 of 5 reported outcomes (3 of them inferred with DFT's help), but not the only one that was blocked, Au at bilayer silica. For K on graphene it gave a binding 46% (0.46 eV) stronger, and a height just over 7% lower, than those on graphite, against marks of 25% and 7%. It met our marks on 6 bond lengths in graphene's holes (1.2% off on average; 4 are EXAFS fits of N-doped carbon powders) and on adatoms' sites and magnetism (5 of 6 right, but not Co's site).", "known_errors": "The search can miss a lower path or minimum. A second one, with other random starts and twice the effort, moved 5 of 58 random cases' barriers by over 0.1 eV: one down by 0.4 eV (53%), and four up by 8 to 14%. Another learned potential led DFT to a barrier over 0.1 eV lower in 2 of 27 (by 4 to 5%), and to such a deeper minimum in 1 of 28 (by 7% of its binding). Cells about twice as large moved 10 barriers by 0.05 eV on average (1.5% of their mean, but 45% of the smallest), and their binding energies by up to 7%, though the cases that depend most on the k-mesh weren't among them. In 4 cases VASP, on the same structures, differed by up to 0.02 eV in the barrier (at most 8%) and up to 0.13 eV in the binding energy (29% of that one).", "definitions": "A minimum counts if the guest has pulled none of the sheet's atoms from its place, or else only where no other was found. A landing is the lowest such one that an atom dropped from that side relaxed into, which can lie within the sheet, or at which the proposed paths stopped at over 2.1 Å from the middle on that side, if the way from there has the same top. A barrier is the path's top over that landing, so it leaves out the energy to get away again afterwards. The binding energy is the free atom's and the empty sheet's, less that of the deepest minimum that counts, which needn't lie on the path. A height is over the sheet's middle plane, as that lies about the atom. The solid metal is fcc Cu.", "empty_sheet": {"cell": "Mo27S54", "unstrained_lattice_constant_A": 3.172, "faces_are_alike": true, "widest_straight_channel_radius_to_the_nuclei_A": 1.94, "cell_moment_muB": {"r²SCAN+rVV10": 0.0, "HSE06+rVV10": 0.0, "rev-vdW-DF2": 0.0, "RPBE": 0.0}, "highest_filled_and_lowest_empty_level_from_the_upper_vacuum_eV": {"r²SCAN+rVV10": [-5.82, -5.29], "HSE06+rVV10": [-6.12, -5.25]}}, "free_atom_moment_muB": {"r²SCAN+rVV10": 1.0, "HSE06+rVV10": 1.0, "rev-vdW-DF2": 1.0, "RPBE": 1.0}, "energies": {"barrier_from_above_eV": {"r²SCAN+rVV10": 2.04, "HSE06+rVV10": 2.05, "rev-vdW-DF2": 2.16, "RPBE": 2.38}, "binding_energy_eV": {"r²SCAN+rVV10": 2.55, "HSE06+rVV10": 2.37, "rev-vdW-DF2": 1.97, "RPBE": 1.37}, "top_over_the_free_atom_eV": {"r²SCAN+rVV10": -0.51, "HSE06+rVV10": -0.32, "rev-vdW-DF2": 0.2, "RPBE": 1.01}, "deepest_minimum_over_the_solid_metal_eV": {"r²SCAN+rVV10": 1.58}, "top_over_the_solid_metal_eV": {"r²SCAN+rVV10": 3.62}}, "agreement": {"barrier_from_above": "The 4 functionals span 0.34 eV (17% of r²SCAN+rVV10's value), and agree on the sign.", "binding_energy": "The 4 functionals span 1.18 eV (46% of r²SCAN+rVV10's value), and agree on the sign.", "top_over_the_free_atom": "The 4 functionals span 1.52 eV (298% of r²SCAN+rVV10's value), and differ in sign."}, "rates": {"about": "log₁₀ of the passages a second of an atom at the upper landing, by Arrhenius's law with an assumed, and not calculated, attempt frequency of 10¹³ per second. It leaves out getting away on the far side, and the atom's leaving by easier ways.", "at_100_C": {"r²SCAN+rVV10": -14.6, "HSE06+rVV10": -14.7, "rev-vdW-DF2": -16.2, "RPBE": -19.1, "spread_in_decades": 4.6}, "at_400_C": {"r²SCAN+rVV10": -2.3, "HSE06+rVV10": -2.3, "rev-vdW-DF2": -3.2, "RPBE": -4.8, "spread_in_decades": 2.5}}, "landing_from_above": {"height_A": 2.57, "nearest_neighbours_A": {"S": [2.24, 2.25, 2.25], "Mo": [2.6]}, "guest_hirshfeld_moment_muB": 0.01, "guest_bader_charge_e": 0.58, "largest_move_of_a_sheet_atom_A": 0.05, "cell_moment_muB": {"r²SCAN+rVV10": 1.0, "HSE06+rVV10": 1.0, "rev-vdW-DF2": 1.0, "RPBE": 1.0}, "about_the_moments": "On the finer k-mesh r²SCAN+rVV10 gives the cell 0.56 μB, so these moments, and the splitting of any levels, come partly from the coarser one.", "highest_filled_and_lowest_empty_level_from_the_upper_vacuum_eV": {"r²SCAN+rVV10": [-5.2, -5.05], "HSE06+rVV10": [-5.47, -5.02]}}, "top_of_the_path": {"height_A": -0.0, "nearest_neighbours_A": {"Mo": [2.33, 2.33, 2.35], "S": [2.44, 2.44, 2.5, 2.5, 2.5, 2.5]}, "guest_hirshfeld_moment_muB": 0.09, "guest_bader_charge_e": 0.34, "largest_move_of_a_sheet_atom_A": 0.41, "cell_moment_muB": {"r²SCAN+rVV10": 1.0, "HSE06+rVV10": 1.0, "rev-vdW-DF2": 1.0, "RPBE": 1.0}, "highest_filled_and_lowest_empty_level_from_the_upper_vacuum_eV": {"r²SCAN+rVV10": [-5.87, -5.39], "HSE06+rVV10": [-6.21, -5.28]}, "energy_of_bending_the_sheet_alone_eV": 2.57}, "path": {"about": "From above to below, in r²SCAN+rVV10, without the finer mesh. Energies count from the landing from above, and the images' include the smearing's entropy.", "steps": [{"minimum_eV": 0.0, "height_A": 2.57, "nearest_neighbours_A": {"S": [2.24, 2.25, 2.25], "Mo": [2.6]}}, {"hop": "not climbed, as it looked far lower than the highest"}, {"minimum_eV": 0.15, "height_A": 2.21, "nearest_neighbours_A": {"S": [2.17, 2.17, 2.17], "Mo": [2.96, 2.96, 2.96]}}, {"hop": "climbed", "top_eV": 2.11, "images_height_A": [2.21, 1.61, 0.75, -0.0, -0.6, -1.19, -1.73, -2.21], "images_eV": [0.15, 0.43, 1.28, 2.11, 1.48, 0.79, 0.34, 0.15], "images_cell_moment_muB": [1.0, 1.0, 1.0, 1.0, 1.0, 1.0, 1.0, 1.0]}, {"minimum_eV": 0.15, "height_A": -2.21, "nearest_neighbours_A": {"S": [2.17, 2.17, 2.17], "Mo": [2.96, 2.96, 2.96]}}, {"hop": "not climbed, as it looked far lower than the highest"}, {"minimum_eV": 0.0, "height_A": -2.57, "nearest_neighbours_A": {"S": [2.24, 2.25, 2.25], "Mo": [2.6]}}]}, "structures": {"about": "Cartesian positions in Å, from r²SCAN+rVV10, of the guest and of 24 of the sheet's atoms about its way.", "cell": [[15.132, 8.737, 0.0], [-15.132, 8.737, 0.0], [0.0, 0.0, 17.0]], "empty": ["Mo 3.36 1.94 0.00", "S -3.36 3.88 1.50", "S -3.36 3.88 -1.50", "Mo 0.00 1.94 0.00", "S 1.68 0.97 1.50", "S 1.68 0.97 -1.50", "Mo -1.68 4.85 0.00", "S 0.00 3.88 1.50", "S 0.00 3.88 -1.50", "Mo 0.00 -3.88 0.00", "Mo -1.68 -0.97 0.00", "S 0.00 -1.94 1.50", "S 0.00 -1.94 -1.50", "Mo 1.68 -0.97 0.00", "S 3.36 -1.94 1.50", "S 3.36 -1.94 -1.50", "Mo -5.04 -0.97 0.00", "S -3.36 -1.94 1.50", "S -3.36 -1.94 -1.50", "S -5.04 0.97 1.50", "S -5.04 0.97 -1.50", "Mo -3.36 1.94 0.00", "S -1.68 0.97 1.50", "S -1.68 0.97 -1.50"], "landing_from_above": ["Cu -1.68 -0.97 2.56", "Mo 3.38 1.95 0.01", "S -3.37 3.90 1.50", "S -3.37 3.88 -1.50", "Mo 0.03 1.96 0.01", "S 1.70 0.98 1.50", "S 1.70 0.98 -1.49", "Mo -1.68 4.85 0.00", "S 0.01 3.90 1.50", "S 0.01 3.88 -1.50", "Mo 0.00 -3.91 0.01", "Mo -1.68 -0.97 -0.04", "S 0.04 -1.96 1.52", "S 0.02 -1.95 -1.48", "Mo 1.70 -0.95 0.01", "S 3.38 -1.94 1.50", "S 3.37 -1.93 -1.50", "Mo -5.07 -0.95 0.01", "S -3.40 -1.97 1.52", "S -3.38 -1.95 -1.48", "S -5.07 0.98 1.50", "S -5.06 0.98 -1.49", "Mo -3.39 1.95 0.01", "S -1.68 1.01 1.52", "S -1.68 0.99 -1.48"], "top_of_the_path": ["Cu -0.03 0.02 0.00", "Mo 3.40 1.97 0.00", "S -3.35 3.91 1.50", "S -3.35 3.91 -1.50", "Mo 0.03 2.35 0.00", "S 1.73 1.00 1.47", "S 1.73 1.00 -1.47", "Mo -1.68 4.95 0.00", "S 0.01 4.12 1.55", "S 0.01 4.12 -1.55", "Mo 0.00 -3.93 0.00", "Mo -2.02 -1.20 0.00", "S 0.00 -2.00 1.47", "S 0.00 -2.00 -1.47", "Mo 2.00 -1.16 0.00", "S 3.55 -2.05 1.55", "S 3.55 -2.05 -1.55", "Mo -5.13 -1.02 0.00", "S -3.56 -2.07 1.55", "S -3.56 -2.07 -1.55", "S -5.06 0.95 1.50", "S -5.06 0.95 -1.50", "Mo -3.40 1.96 0.00", "S -1.72 0.99 1.47", "S -1.72 0.99 -1.47"]}, "run_times": ["relaxation with r²SCAN+rVV10 in our DFT code (3 atoms): 6 s on 8 vCPUs (AMD EPYC).", "starting structures, relaxed by the learned potential PET-MAD-S 1.6 (81 atoms): 42 s on 4 vCPUs (AMD EPYC).", "r²SCAN+rVV10 relaxations in our DFT code, with searches for lower electronic states, 9 runs (81 to 82 atoms): 99 to 643 s each on 16 vCPUs (AMD EPYC).", "a search for resting places and paths, by the learned potential PET-MAD-S 1.6 (82 atoms): 1,206 s on 8 vCPUs (AMD EPYC).", "r²SCAN+rVV10 climbing elastic band in our DFT code, with a search for lower electronic states at its top, 3 runs (82 atoms): 1,012 to 4,978 s each on 16 vCPUs (AMD EPYC).", "single points in our DFT code, with searches for lower electronic states, by r²SCAN+rVV10, rev-vdW-DF2, RPBE, 4 runs (1 to 82 atoms): 31 to 1,466 s each on 16 vCPUs (AMD EPYC).", "HSE06+rVV10 single point in our DFT code, started from r²SCAN+rVV10's, with searches for lower electronic states, 4 runs (1 to 82 atoms): 22 to 60 s each on one H200.", "single points in our DFT code, with searches for lower electronic states, by r²SCAN+rVV10 (81 atoms): 506 s on 16 vCPUs (AMD EPYC).", "r²SCAN+rVV10 relaxation of the solid metal in our DFT code (1 atoms): 8 s on 8 vCPUs (AMD EPYC)."]}